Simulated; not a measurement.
{"formula": "CuGaGeTe4", "space_group": "I-4", "property": "Raman spectrum", "method": {"name": "harmonic modes at Γ, from force constants by displacements in r²SCAN+rVV10, and Born charges and Raman tensors by perturbation theory in r²SCAN, with Placzek's formula for a powder's areas at 532 nm and 300 K, off resonance", "program": "The DFT code, with our own scripts for the modes, their symmetries and their areas", "known_error": "In our tests on 40 insulators, half of 110 measured Raman lines were met within 1.4%, and nine in ten within 7%; the line of largest area was the one that is measured strongest in 8 of 10 crystals (whose spectra we took from memory), and no efficiency was set against a measured one."}, "notes": ["Strongest means of largest area. Widths aren't calculated, and a narrow line may stand taller.", "Only a few kinds of bond are examined in naming a mode's motion, so it may also stretch others.", "Polar modes are given at their transverse frequencies, with only the Raman area that is scattered within about 15 cm⁻¹ of those. Their longitudinal and oblique waves scatter at other frequencies, and are left out of the lines, the total and the shares.", "Copper's filled 3d levels lie too high in r²SCAN, which often makes the gap far too narrow, so the electrons' response may be several times too large.", "Stability away from Γ wasn't calculated.", "The values leave out spin–orbit coupling.", "The remaining notes are on the crystal's structure and ground state.", "r²SCAN+rVV10 puts Cu's and Ag's filled d levels too high, so such a compound's gap is typically 0.6 to 1.1 eV too narrow, and can close.", "With spin–orbit coupling a gap in r²SCAN+rVV10 is usually too narrow, so it needn't be nearer the real one than the gap without."], "caution": "Some of these results are doubtful; see the notes after them.", "structure": {"cell": {"a": 5.891, "c": 11.668}, "sites": [["Cu", "2a", 0, 0, 0], ["Ga", "2c", 0, 0.5, 0.25], ["Ge", "2b", 0, 0, 0.5], ["Te", "8g", 0.2271, 0.2667, 0.868]], "relaxed_in": "r²SCAN+rVV10", "starting_structure": "a calculated one, made by putting other elements into a structure from the Materials Project or the Crystallography Open Database and relaxing it with the learned potential PET-OMat"}, "values": {"lines_allowed_by_symmetry": 13, "strongest_line_cm-1": 133, "strongest_line_percent_of_area": 41, "strongest_line_efficiency_1e-9_per_cm_per_sr": 69000, "total_efficiency_1e-9_per_cm_per_sr": 170000, "lines": [{"frequency_cm-1": 59, "symmetry": "E", "area_percent_of_strongest": 22, "kinetic_energy_and_motion": "Te 72%"}, {"frequency_cm-1": 78, "symmetry": "E", "area_percent_of_strongest": 37, "kinetic_energy_and_motion": "Te 69%"}, {"frequency_cm-1": 80, "symmetry": "B", "area_percent_of_strongest": 3, "kinetic_energy_and_motion": "Te 56%, Cu 24%"}, {"frequency_cm-1": 101, "symmetry": "B", "area_percent_of_strongest": 3, "kinetic_energy_and_motion": "Te 73%, Ga 22%"}, {"frequency_cm-1": 107, "symmetry": "A", "area_percent_of_strongest": 26, "kinetic_energy_and_motion": "Te 100%"}, {"frequency_cm-1": 133, "symmetry": "A", "area_percent_of_strongest": 100, "kinetic_energy_and_motion": "Te 100%"}, {"frequency_cm-1": 145, "symmetry": "A", "area_percent_of_strongest": 20, "kinetic_energy_and_motion": "Te 100%"}, {"frequency_cm-1": 154, "symmetry": "E", "area_percent_of_strongest": 4, "kinetic_energy_and_motion": "Cu 68%, Te 30%; stretches Cu–Te"}, {"frequency_cm-1": 162, "symmetry": "B", "area_percent_of_strongest": 16, "kinetic_energy_and_motion": "Cu 64%, Te 35%; stretches Cu–Te"}, {"frequency_cm-1": 184, "symmetry": "B", "area_percent_of_strongest": 3, "kinetic_energy_and_motion": "Ga 60%, Te 39%"}, {"frequency_cm-1": 204, "symmetry": "E", "area_percent_of_strongest": 6, "kinetic_energy_and_motion": "Ga 52%, Te 32%, Ge 16%"}, {"frequency_cm-1": 219, "symmetry": "E", "area_percent_of_strongest": 1, "kinetic_energy_and_motion": "Ge 56%, Te 26%, Ga 19%; stretches Ge–Te"}, {"frequency_cm-1": 229, "symmetry": "B", "area_percent_of_strongest": 1, "kinetic_energy_and_motion": "Ge 71%, Te 25%; stretches Ge–Te"}], "optical_modes_by_where_symmetry_allows_them": {"Raman": "3A", "Raman and infrared": "5B + 5E"}, "mean_electronic_permittivity": 12.98}, "ground_state": {"method": "r²SCAN+rVV10", "program": "dft", "energy_above_hull_meV_per_atom": 0, "magnetic_order": "none"}, "notes_on_the_results": {"notes": ["In the vibration at 133 cm⁻¹, with the largest move of an atom taken as 0.1 Å, the first-order changes of length include +0.08 Å for Cu–Te (2.58 Å long), −0.07 Å for Ge–Te (2.62 Å long) and −0.03 Å for Ga–Te (2.64 Å long).", "With a least direct gap of only 0.79 eV in r²SCAN+rVV10, the Raman strengths are rough, and in our test a gap of 1.2 eV gave ZnO the wrong strongest line. They grow fast as a gap narrows, so any error in the gap shows in them, and a laser of 2.33 eV that is near the real gap, or above it, gives other strengths, by resonance."]}, "run_times": {"this_property": ["r²SCAN+rVV10 finite-difference Γ-point phonons with their ground state (7 atoms, 200 k-points): 97 s on 16 vCPUs (AMD EPYC).", "r²SCAN DFPT permittivity and Born charges with their ground state (7 atoms, 200 k-points, 600-point k-mesh for the density and further k-points of its own for the field's response): 9.3 min on 4 vCPUs (Intel Xeon 6975P-C).", "r²SCAN DFPT Raman tensors and χ⁽²⁾ with their ground state (7 atoms, 4×4×4 k-mesh, 12×12×12 k-mesh for the density and further k-points of its own for the field's response): 10 min on 16 vCPUs (AMD EPYC).", "Together these used 3.8 vCPU-hours."]}}